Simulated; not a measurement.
{"formula": "Ti3BrCl7", "space_group": "P1", "property": "refractive index and optical absorption", "method": {"name": "r²SCAN+U+rVV10 by independent particles, moved to HSE06's gap, without excitons, local fields, phonons or spin–orbit coupling", "program": "dft", "known_error": "We have no test on magnets, and in our tests on 54 other crystals with direct gaps over 1.2 eV, it missed the refractive index measured below the gap by 3% on average."}, "notes": ["In a magnet one shift for all transitions is crude, and those within an ion's own shell, which colour many such crystals, are missing. Local fields would lower the index and the absorption most for light polarised perpendicular to its layers. In our tests on four layered semiconductors, that index less the one within the layers was 0.2 to 0.6 too high, so a large birefringence may be half the real one, and a small one many times too small or of the wrong sign.", "HSE06 can hold up moments and open a false gap in a compound that is really a metal, as many with one d electron or a mixed valence are.", "The onsets share the error of HSE06's gap. In our tests on 44 magnetic insulators of 3d metals, HSE06 missed the measured gap, mostly an edge of absorption, by 0.7 eV on average, and was usually too wide.", "The remaining notes are on the crystal's structure and ground state.", "In our tests on five chlorides and bromides, the gap in r²SCAN with a U was up to 1.5 eV too narrow.", "r²SCAN+U+rVV10 can choose the wrong magnetic order, or give one to a crystal that really has none.", "With a U, an order of the d orbitals can distort a crystal far more than it really does."], "caution": "Some of these results are doubtful; see the notes after them.", "values": {"refractive_index_at_long_wavelengths": 2.16, "electronic_permittivity": 4.68, "refractive_index_at_589_nm": 1.68, "refractive_index_at_589_nm_by_polarisation": {"at 19° from b": 1.08, "at 48° from c": 1.84, "at 5° from a": 1.98}, "birefringence_at_long_wavelengths": 0.518, "birefringence_at_589_nm": 0.904, "abbe_number": null, "onset_of_direct_absorption_at_1_per_μm_eV": 1.55, "onset_above_band_gap_eV": 0.02, "onset_of_direct_absorption_at_10_per_μm_eV": 1.55, "direct_absorption_at_589_nm_per_μm": 1.2, "efficiency_of_an_ideal_solar_cell_0.5_μm_thick_by_direct_absorption_percent": 23.0}, "structure": {"cell": {"a": 5.943, "b": 7.085, "c": 7.153, "alpha": 60.85, "beta": 89.98, "gamma": 89.83}, "sites": [["Ti", "1a", 0, 0, 0], ["Ti", "1a", 0.0005, 0.0129, 0.4933], ["Ti", "1a", 0.9984, 0.5266, 0.995], ["Br", "1a", 0.7266, 0.183, 0.1648], ["Cl", "1a", 0.221, 0.3402, 0.8498], ["Cl", "1a", 0.2234, 0.3449, 0.3261], ["Cl", "1a", 0.2288, 0.8502, 0.3348], ["Cl", "1a", 0.2527, 0.8467, 0.8204], ["Cl", "1a", 0.7598, 0.679, 0.1563], ["Cl", "1a", 0.7716, 0.6865, 0.6674], ["Cl", "1a", 0.773, 0.1636, 0.665]], "relaxed_in": "r²SCAN+U+rVV10 (U = 1.4 eV on Ti)", "starting_structure": "a calculated one from the Alexandria database"}, "ground_state": {"method": "r²SCAN+U+rVV10", "program": "dft", "energy_above_hull_meV_per_atom": 7, "magnetic_order": "antiferromagnetic"}, "notes_on_the_results": {"notes": ["Every transition is moved up by 0.55 eV, which makes the least direct gap 1.55 eV, as in HSE06. The band gap in HSE06 is 1.53 eV, and without phonons nothing is absorbed between the two.", "The transition across r²SCAN+U+rVV10's least direct gap is weak: its Kane energy 2|p|²/m is 0.19 eV, as a mean over polarisations. No transition at that point up to 3.0 eV higher has a mean Kane energy of 1 eV. But absorption is strong just above that gap, so the transition across the least direct gap doesn't describe the edge.", "Some polarisation reaches 1 per μm at 1.55 eV, and at 3.49 eV all of them do, a spread of 1.93 eV. The first polarisation lies along b and the last at 39° from a, 70° apart. In between, the strongest absorption falls back to 0.03 per μm, at 1.98 eV.", "Up to 9 eV, the mean ε₂, smoothed by 0.1 eV, has peaks of 6.0 at 1.6 eV, 0.64 at 2.5 eV, 2.4 at 5.2 eV and 4.3 at 6.7 eV.", "Light of 589 nm lies above the direct gap, so the index there is the real part of a complex one, which we haven't tested and which can change fast with the wavelength. The mean index rises by 1.1373 from 656 to 486 nm, for an Abbe number of 0.6, which doesn't count, since the crystal absorbs at or near those wavelengths.", "Sunlight (AM1.5G) offers 28.0 mA/cm² above the band gap of 1.53 eV, of which a film 500 nm thick on a mirror, with no reflection at its front, absorbs 20.4. With only the radiative loss of a perfect absorber with that gap, a film's efficiency would be 23.0%.", "The remaining notes are on the crystal's structure and ground state.", "The crystal's relaxation began in space group P3m1 with 11 atoms in the primitive cell, and didn't keep that symmetry.", "Against the structure on which the magnetic orders were first compared, the lowest one's relaxation strains the crystal by up to 1.1% and shifts atoms by up to 0.13 Å."]}, "run_times": {"this_property": ["HSE06 single point with band energies (22 atoms, 18 k-points, bands at 9 k-points, spin-polarised): 87 s on 32 vCPUs (Intel Xeon).", "r²SCAN+U+rVV10 single point with independent-particle optics (22 atoms, 80 k-points, 219 bands, k·p interpolation between the k-points, spin-polarised): 2.9 min on 16 vCPUs (AMD EPYC).", "r²SCAN+U+rVV10 single point with independent-particle optics (22 atoms, 80 k-points, 1 k-point for the optics, 63 empty bands, spin-polarised): 2.8 min on 16 vCPUs (AMD EPYC).", "Together these used 2.3 vCPU-hours."]}}